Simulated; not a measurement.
{"formula": "Ca3Zn2Ge2", "space_group": "C2/m", "property": "electric field gradients and quadrupole couplings", "method": {"name": "r²SCAN", "program": "dft", "known_error": "In our tests on 74 crystals, 83 quadrupole couplings of various elements lay typically 10% from the measured ones, and within 25% four times in five, though small ones can be far off."}, "notes": ["The gradients are for atoms at rest. Vzz is the tensor's principal value of largest size. A coupling is the size of eQVzz/h, for the isotope's tabulated quadrupole moment Q (Stone, IAEA, INDC(NDS)-0833, 2021). A site's number counts its element's sites in the structure's order."], "caution": "Some of these results are doubtful; see the notes after them.", "values": {"sites": {"Ca1": {"Vzz_1e21_V_per_m2": -0.81, "asymmetry": 0.35, "isotope": "43Ca", "quadrupole_coupling_size_MHz": 0.797, "highest_NQR_line_MHz": 0.169}, "Ca2": {"Vzz_1e21_V_per_m2": -1.07, "asymmetry": 0.11, "isotope": "43Ca", "quadrupole_coupling_size_MHz": 1.06, "highest_NQR_line_MHz": 0.227}, "Zn": {"Vzz_1e21_V_per_m2": 10.8, "asymmetry": 0.15, "Vzz_axis": "at 86° to its shortest bond (to Ge)", "isotope": "67Zn", "quadrupole_coupling_size_MHz": 31.8, "highest_NQR_line_MHz": 9.51}, "Ge": {"Vzz_1e21_V_per_m2": 14.5, "asymmetry": 0.22, "isotope": "73Ge", "quadrupole_coupling_size_MHz": 68.6, "highest_NQR_line_MHz": 11.4}}}, "structure": {"cell": {"a": 10.743, "b": 4.52, "c": 7.085, "beta": 108.78}, "sites": [["Ca", "2a", 0, 0, 0], ["Ca", "4i", 0.166, 0, 0.6197], ["Zn", "4i", 0.3085, 0, 0.063], ["Ge", "4i", 0.4673, 0, 0.6699]], "relaxed_in": "r²SCAN", "starting_structure": "a calculated one from the Alexandria database"}, "ground_state": {"method": "r²SCAN", "program": "dft", "energy_above_hull_meV_per_atom": 65, "magnetic_order": "none"}, "notes_on_the_results": {"notes": ["At Ca1, Ca2 and Ge, a coarser mesh of k-points may change the gradient by up to a quarter, or by 0.04 × 10²¹ V/m² where it is small."]}, "run_times": {"this_property": ["r²SCAN single point with electric field gradients, 2 runs (7 atoms): 14 s (1,280 k-points) and 27 s (2,800 k-points) on 16 vCPUs (AMD EPYC)."]}}